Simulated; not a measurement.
{"formula": "BaNiIn", "space_group": "C2/m", "property": "plasma frequency and Fermi velocity", "method": {"name": "r²SCAN", "program": "The DFT code and BoltzTraP2 26.3.1", "known_error": "In our tests on 28 metals, its plasma frequencies missed the measured ones by 13% in the median and were mostly too high, most of all in the magnets Fe and FeSn, at 1.7 and 2.6 times the measured."}, "notes": ["BoltzTraP2 interpolated the bands from 2651 irreducible k-points. The sums over the Fermi surface are at 300 K, without spin–orbit coupling. The plasma frequency is Drude's, unscreened. All electrons are taken to have one mean free path λ, which isn't calculated. Correlations that make electrons heavier are left out."], "structure": {"cell": {"a": 13.1, "b": 4.31, "c": 6.036, "beta": 99.18}, "sites": [["Ba", "4i", 0.1168, 0, 0.317], ["Ni", "4i", 0.2168, 0, 0.9052], ["In", "4i", 0.3914, 0, 0.1776]], "relaxed_in": "r²SCAN", "starting_structure": "a calculated one from the Alexandria database"}, "values": {"plasma_frequency_eV": 3.04, "rms_fermi_velocity_1e5_m_per_s": 4.22, "resistivity_times_mean_free_path_1e-16_ohm_m2": 24.4, "lowest_plasma_frequency_eV": 1.77, "highest_plasma_frequency_eV": 4.21, "resistivity_times_mean_free_path_along_best_axis_1e-16_ohm_m2": 13.9, "resistivity_times_mean_free_path_along_worst_axis_1e-16_ohm_m2": 56.9}, "ground_state": {"method": "r²SCAN", "program": "dft", "energy_above_hull_meV_per_atom": 70, "magnetic_order": "none"}, "notes_on_the_results": {"notes": ["The plasma frequency is 4.21 eV along b, 2.63 at 2° from the normal to the bc plane and 1.77 at 2° from c, with a root mean square of 3.04. On their own k-mesh, these sums have 0.56 states per eV and atom at the Fermi level.", "The resistivity times λ is 13.9 × 10⁻¹⁶ Ω m² along b, 30.1 at 4° from the normal to the bc plane and 56.9 at 4° from c, with a harmonic mean of 24.4."]}, "run_times": {"this_property": ["r²SCAN single point with band energies, 8 runs (6 atoms, 270 k-points): from 8 s (bands at 148 k-points) to 21 s (bands at 1,325 k-points) on 16 vCPUs (AMD EPYC), summing to 2.0 min.", "BoltzTraP2, band interpolation and Boltzmann transport, 4 runs (6 atoms, 4 bands): from 3 s (148 irreducible k-points) to 35 s (2,651 irreducible k-points) on 4 vCPUs (AMD EPYC), summing to 47 s.", "Together these used 35 vCPU-minutes."]}}